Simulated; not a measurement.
{"formula": "SrAu3Sc4O12", "space_group": "Im-3", "property": "optical response and colour of a metal", "method": {"name": "r²SCAN", "program": "dft", "known_error": "In our tests on 21 metals, its reflectance near 633 nm missed the measured one by 4 percentage points in the median, but by 19 to 28 in copper, TiN and AuAl₂, and in an earlier test by 38 in VN."}, "notes": ["The spectrum is that of independent particles, without local fields or spin–orbit coupling. The free electrons' damping isn't calculated, but taken as 0.1 eV. The transitions between bands are smeared by 0.1 eV, and their lifetimes, which would smooth peaks and dips, are left out.", "A reflectance is a flat surface's at normal incidence, and the colour is that of its mirror reflection in daylight. They and ε are means over polarisations. The film is free-standing and has that mean ε, and the sunlight is AM1.5G. The sphere is far smaller than the wavelength, and a value for a range is a mean over photon energy. The dip is the lowest clear local minimum from 390 to 750 nm, and its place is only rough.", "These are the figures of the magnetic order that is given, and can change much with that order. The plasma energy and colour can be far off if the moments are false.", "The lowest plasmon is taken as the first energy at which ε₁ rises through zero with an ε₂ under 2, or under 5 if that zero is sharp. The strongest peak of energy loss can lie far higher. Over 8 eV ε₁ often grazes zero, so the plasmon can be many eV wide, and another zero could have counted. Its energy hasn't been tested against measurement.", "The remaining notes are on the crystal's structure and ground state.", "Without a U, r²SCAN can turn an insulating oxide or halide with moments into a metal.", "r²SCAN can give a metal moments that are too large, or that the real one lacks, and can choose the wrong order."], "caution": "The crystal's structure or ground state is in some doubt; see the notes after the results.", "structure": {"cell": {"a": 7.852}, "sites": [["Sr", "2a", 0, 0, 0], ["Au", "6b", 0, 0.5, 0.5], ["Sc", "8c", 0.25, 0.25, 0.25], ["O", "24g", 0, 0.1691, 0.3085]], "relaxed_in": "r²SCAN", "starting_structure": "a calculated one from the Alexandria database"}, "values": {"unscreened_plasma_energy_of_free_electrons_eV": 0.97, "lowest_plasmon_eV": 11.58, "interband_onset_eV": null, "reflectance_percent": {"450 nm": 22, "550 nm": 17, "633 nm": 16, "650 nm": 16}, "permittivity_at_633_nm": {"ε1": 5.4, "ε2": 0.49}, "dip_in_reflectance": {"wavelength_nm": 750, "reflectance_percent": 13}, "interband_ε2": {"0.5 eV": 2.7, "0.75 eV": 2.0, "1 eV": 0.8, "1.25 eV": 0.53, "1.5 eV": 2.2, "2 eV": 0.52, "3 eV": 2.4, "5 eV": 7.3}, "colour_CIELAB": {"L*": 49, "a*": 0, "b*": -8, "C*": 8}, "sunlight_absorbed_by_an_opaque_piece_percent": 83, "daylight_through_a_10_nm_film_percent": 89, "absorption_of_a_small_sphere_in_water_um2_per_um3": {"400 to 700 nm": 2.4, "700 to 1350 nm": 2.3}, "mean_interband_ε2_from_800_to_2500_nm": 1.4}, "ground_state": {"method": "r²SCAN", "program": "dft", "energy_above_hull_meV_per_atom": 63, "magnetic_order": "ferromagnetic", "kind_of_order_is_decided_in_this_method": false}, "notes_on_the_results": {"notes": ["The mean ε₁ first rises through zero at 0.53 eV, but with an ε₂ of 3.1 that is too damped to count as a plasmon. With such a loss a zero counts only if its width is under a fifth of its energy, and this one's width is 0.24 eV, which depends on the assumed damping. The lowest zero that is sharp, or has little loss, is the plasmon at 11.58 eV.", "Up to 8 eV, the mean ε₂ of the transitions between bands has local peaks of 2.2 at 1.5 eV, 3.2 at 4.2 eV and 7.6 at 5.1 eV. It is already over 1 at 0.3 eV, the lowest energy that is looked at, so no onset is given. But it falls under 1 higher up. Counting only energies below 5 eV, it stays there longest from 1.66 eV, and that stretch ends at 2.72 eV. A clear window, in which it stays under 1 just above the plasmon, is looked for only where the plasmon lies under 5 eV.", "Between 0.5 and 5 eV, a small sphere of it in water absorbs with its most prominent peak at 4.28 eV, where its cross-section for each volume is 14 μm² per μm³ and ε is 6.1 + 3.1i. By 5 eV that cross-section has risen further, to 24. The sphere's plasmon needs ε₁ near −3.5 and a small ε₂.", "The remaining notes are on the crystal's structure and ground state.", "The magnetic order is undecided, since a rougher run with opposed spins, which are slight within the atomic spheres, ended near or below parallel spins and wasn't followed up.", "The ground state's Fermi level lies about 0.2 eV below a gap of about 2.1 eV, with 1 hole between them for every 20 atoms. A functional without exact exchange, or a high symmetry, can spread out a carrier that the real crystal traps."]}, "run_times": {"this_property": ["r²SCAN single point with independent-particle optics (20 atoms, 8×8×8 k-mesh, 195 bands, k·p interpolation between the k-points, spin-polarised): 2.6 min on 16 vCPUs (Intel Xeon)."]}}